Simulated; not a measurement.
{"formula": "La5Ga2Sn5", "space_group": "C2/m", "property": "electric field gradients and quadrupole couplings", "method": {"name": "r²SCAN", "program": "dft", "known_error": "In our tests on 74 crystals, 83 quadrupole couplings of various elements lay typically 10% from the measured ones, and within 25% four times in five, though small ones can be far off."}, "notes": ["The gradients are for atoms at rest. Vzz is the tensor's principal value of largest size. A coupling is the size of eQVzz/h, for the isotope's tabulated quadrupole moment Q (Stone, IAEA, INDC(NDS)-0833, 2021). A site's number counts its element's sites in the structure's order.", "Spin–orbit coupling is left out, which can move the gradients at and beside Sn. In our tests it moved some heavy elements' by next to nothing, and Bi's in Bi₂Se₃ by over half."], "caution": "Some of these results are doubtful; see the notes after them.", "values": {"sites": {"La1": {"Vzz_1e21_V_per_m2": 2.67, "asymmetry": 0.97, "isotope": "139La", "quadrupole_coupling_size_MHz": 13.3, "highest_NQR_line_MHz": 2.55}, "La2": {"Vzz_1e21_V_per_m2": 4.09, "asymmetry": 0.97, "isotope": "139La", "quadrupole_coupling_size_MHz": 20.4, "highest_NQR_line_MHz": 3.93}, "La3": {"Vzz_1e21_V_per_m2": 9.36, "asymmetry": 0.06, "isotope": "139La", "quadrupole_coupling_size_MHz": 46.6, "highest_NQR_line_MHz": 9.99}, "Ga": {"Vzz_1e21_V_per_m2": -3.34, "asymmetry": 0.07, "Vzz_axis": "at 71° to its shortest bond (to Sn)", "isotope": "69Ga", "quadrupole_coupling_size_MHz": 13.8, "highest_NQR_line_MHz": 6.91}, "Sn1": {"Vzz_1e21_V_per_m2": 25.8, "asymmetry": 0.55}, "Sn2": {"Vzz_1e21_V_per_m2": -12.7, "asymmetry": 0.06}, "Sn3": {"Vzz_1e21_V_per_m2": -9.75, "asymmetry": 0.55}}}, "structure": {"cell": {"a": 16.42, "b": 4.498, "c": 12.748, "beta": 131.09}, "sites": [["La", "2a", 0, 0, 0], ["La", "4i", 0.1106, 0, 0.4229], ["La", "4i", 0.1945, 0, 0.8237], ["Ga", "4i", 0.3558, 0, 0.7286], ["Sn", "2d", 0, 0.5, 0.5], ["Sn", "4i", 0.2525, 0, 0.3114], ["Sn", "4i", 0.4333, 0, 0.1357]], "relaxed_in": "r²SCAN", "starting_structure": "a calculated one from the Alexandria database"}, "ground_state": {"method": "r²SCAN", "program": "dft", "energy_above_hull_meV_per_atom": 51, "magnetic_order": "none"}, "notes_on_the_results": {"notes": ["By Löwdin's projections, Ga's p orbital along the axis of Vzz holds 0.87 electrons, and the two across it 0.73 each on average. These counts move charge from anions to cations, so they compare only between sites with like neighbours, and to about 0.03 electron. In our tests an imbalance of under 0.2 electron followed the gradient poorly.", "At La1, La2, La3, Sn1, Sn2 and Sn3, a coarser mesh of k-points may change the gradient by up to a quarter, or by 0.04 × 10²¹ V/m² where it is small.", "Where the asymmetry is near 1, Vzz's sign and axis say little."]}, "run_times": {"this_property": ["r²SCAN single point with electric field gradients, 2 runs (12 atoms): 17 s (300 k-points) and 31 s (540 k-points) on 16 vCPUs (AMD EPYC).", "r²SCAN single point (12 atoms, 300 k-points): 28 s on 16 vCPUs (AMD EPYC).", "Together these used 20 vCPU-minutes."]}}